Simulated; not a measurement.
{"material": "amorphous La₀.₆Ta₀.₄O₁.₉ on GaAs", "family": "amorphous insulators on silicon, germanium and other cubic channels", "design": {"channel": "GaAs", "host": "La", "guest": "Ta", "share": 0.4, "nitrogen": 0}, "what": "one periodic stack of amorphous La₀.₆Ta₀.₄O₁.₉ and GaAs(001), with two interfaces", "formula": "Ga48La24Ta16As40O88", "method": "A stack is periodic, with two abrupt interfaces on GaAs(001), and has no native oxide, interlayer, hydrogen or fixed charge. Both of the channel's faces end in Ga. The insulator has just enough extra anions to take the electrons of the faces' cut bonds. The insulator was melted and quenched between the faces by the learned potential PET-MAD, with every mass set to 25 u, under restraints that keep the channel whole, its back bonds free of anions, the anions apart and the film unpolarised. Then r²SCAN relaxed it for up to about eight steps at one k-point, with the channel's inner planes held, and lined up the two sides by the potentials at their atoms. The insulator's edges are medians over 6 cells of the glass alone, which PET-MAD quenched and r²SCAN relaxed. They are from PBE0 with 1/ε∞ of exact exchange, in one snapshot of PET-MAD's zero-point and 300 K vibrations. The channel's edges are HSE06's at r²SCAN's lattice, with the valence edge raised as spin–orbit coupling raises r²SCAN's. The code is our DFT code, but for the channel's lattice and spin–orbit shift and the glass's ε∞, which are VASP's.", "check_against_measurements": {"summary": "This method failed its check, against internal photoemission from one group on 12 channels and photoemission from seven groups on silicon. Between channels, a change in the insulator's conduction edge over the channel's valence edge was 0.68 eV off (root mean square), where 0.5 was allowed and predicting no change gives 0.70. A change of insulator was 0.69 eV off for electrons, against 0.64, and 0.87 for holes, against 0.92. Without silica, both were about twice as far off as predicting no change. Against internal photoemission, the conduction edges of insulators other than silica lay 0.5 eV too low on silicon, on average, and 0.5 eV too high on germanium. Barriers for holes were 0.7 eV too high on average, and Al₂O₃'s and HfO₂'s on silicon 0.9 to 2.3 eV too high. Nine of the alloy channels weren't compared, SiGe among them. The channel's gap, which the barrier for electrons subtracts, is unchecked, as are the density, the permittivity and the bonds.", "properties": {}}, "caveats": ["The potential feels no long-range field, and it sets where the ions near the interface end up, and so the interface's dipole. Melting eight pairs again in r²SCAN moved their mean barriers by up to 0.7 eV, and the standard errors leave that out.", "A stack has a gap if r²SCAN gives it over 0.3 eV at its one k-point. The others are averaged in, and the mean is unsound if they are the majority.", "By our own rule, a cell is partly crystallised if its cations' strongest Bragg peak is over half a perfect crystal's. Glassy ones have 0.15 to 0.4 of it, and some lie between.", "The hybrid's gaps of these glasses can miss those of real films by about 2 eV either way. Silica's is 9.9 eV against a measured 8.9 (Afanas'ev and Stesmans, 2000)."], "against_photoemission": "This very pair wasn't compared. In the check's AlLaO₃ on GaAs, the insulator's conduction edge over the channel's valence edge is 0.48 eV above one group's measured value, and the barrier for holes is 0.13 eV below what follows from that group's gap of the insulator. This design may miss by another amount.", "this_stack": {"electron_barrier_ev": 1.94, "hole_barrier_ev": 2.702, "r2scan_gap_at_one_k_point_ev": 1.799}, "mean_of_all_stacks": {"electron_barrier_ev": 2.02, "hole_barrier_ev": 2.621, "percent_with_a_gap": 100.0}, "partly_crystallised": false, "strongest_bragg_peak_of_the_cations": 0.254, "mean_atom_of_the_channel_faces": {"bonds_to_insulator_anions": 1.938, "bonds_to_insulator_cations": 0.0, "bonds_along_the_face": 0.0, "share_with_under_four_bonds": 0.062}, "largest_force_left_ev_angstrom": 0.106, "quench_ps": 13.8, "structure_from_learned_potential": {"lattice_angstrom": [[11.336, 0.0, 0.0], [0.0, 11.336, 0.0], [0.0, 0.0, 31.664]], "sites_fractional": [["Ga", 0.9888, 0.957, 0.454], ["Ga", 0.2603, 0.2531, 0.4511], ["Ga", 0.0182, 0.5309, 0.4468], ["Ga", 0.2377, 0.7176, 0.4497], ["Ga", 0.5176, 0.0158, 0.4397], ["Ga", 0.7176, 0.21, 0.4323], ["Ga", 0.5079, 0.4405, 0.4605], ["Ga", 0.7607, 0.7756, 0.4468], ["As", 0.1254, 0.3757, 0.4079], ["As", 0.3702, 0.1268, 0.4007], ["As", 0.1308, 0.8669, 0.4052], ["As", 0.3889, 0.6073, 0.4114], ["As", 0.6267, 0.3759, 0.4007], ["As", 0.89, 0.1141, 0.4067], ["As", 0.6251, 0.8736, 0.3998], ["As", 0.8731, 0.6326, 0.4035], ["Ga", 0.002, 0.2524, 0.36], ["Ga", 0.2479, 0.9976, 0.3581], ["Ga", 0.0014, 0.7517, 0.358], ["Ga", 0.2553, 0.4993, 0.3614], ["Ga", 0.4961, 0.2494, 0.3564], ["Ga", 0.754, 0.0009, 0.3575], ["Ga", 0.4933, 0.7422, 0.36], ["Ga", 0.7545, 0.5052, 0.3576], ["As", 0.125, 0.125, 0.3133], ["As", 0.375, 0.375, 0.3133], ["As", 0.125, 0.625, 0.3133], ["As", 0.375, 0.875, 0.3133], ["As", 0.625, 0.125, 0.3133], ["As", 0.875, 0.375, 0.3133], ["As", 0.625, 0.625, 0.3133], ["As", 0.875, 0.875, 0.3133], ["Ga", 0.0, 0.0, 0.2685], ["Ga", 0.25, 0.25, 0.2685], ["Ga", 0.0, 0.5, 0.2685], ["Ga", 0.25, 0.75, 0.2685], ["Ga", 0.5, 0.0, 0.2685], ["Ga", 0.75, 0.25, 0.2685], ["Ga", 0.5, 0.5, 0.2685], ["Ga", 0.75, 0.75, 0.2685], ["As", 0.125, 0.375, 0.2238], ["As", 0.375, 0.125, 0.2238], ["As", 0.125, 0.875, 0.2238], ["As", 0.375, 0.625, 0.2238], ["As", 0.625, 0.375, 0.2238], ["As", 0.875, 0.125, 0.2238], ["As", 0.625, 0.875, 0.2238], ["As", 0.875, 0.625, 0.2238], ["Ga", 0.0, 0.25, 0.179], ["Ga", 0.25, 0.0, 0.179], ["Ga", 0.0, 0.75, 0.179], ["Ga", 0.25, 0.5, 0.179], ["Ga", 0.5, 0.25, 0.179], ["Ga", 0.75, 0.0, 0.179], ["Ga", 0.5, 0.75, 0.179], ["Ga", 0.75, 0.5, 0.179], ["As", 0.125, 0.125, 0.1343], ["As", 0.375, 0.375, 0.1343], ["As", 0.125, 0.625, 0.1343], ["As", 0.375, 0.875, 0.1343], ["As", 0.625, 0.125, 0.1343], ["As", 0.875, 0.375, 0.1343], ["As", 0.625, 0.625, 0.1343], ["As", 0.875, 0.875, 0.1343], ["Ga", 0.001, 0.9968, 0.0886], ["Ga", 0.2539, 0.2477, 0.0882], ["Ga", 0.0004, 0.5007, 0.0903], ["Ga", 0.2441, 0.7556, 0.0881], ["Ga", 0.4947, 0.0076, 0.0908], ["Ga", 0.7431, 0.2548, 0.0869], ["Ga", 0.5011, 0.5004, 0.0892], ["Ga", 0.7439, 0.7578, 0.0896], ["As", 0.1348, 0.3813, 0.0446], ["As", 0.3745, 0.1204, 0.0396], ["As", 0.1124, 0.8705, 0.0398], ["As", 0.388, 0.6406, 0.0472], ["As", 0.6073, 0.3759, 0.0386], ["As", 0.8779, 0.1259, 0.0454], ["As", 0.62, 0.8918, 0.0461], ["As", 0.8704, 0.6284, 0.0466], ["Ga", 0.9833, 0.2768, 0.0063], ["Ga", 0.2572, 0.9768, 0.9965], ["Ga", 0.0088, 0.7098, 0.9966], ["Ga", 0.2554, 0.528, 0.006], ["Ga", 0.5118, 0.2156, 0.988], ["Ga", 0.7302, 0.0291, 0.0011], ["Ga", 0.4754, 0.7956, 0.0008], ["Ga", 0.7633, 0.492, 0.004], ["La", 0.7754, 0.2875, 0.9277], ["La", 0.9632, 0.6394, 0.7698], ["O", 0.8533, 0.884, 0.4739], ["O", 0.2915, 0.7775, 0.501], ["O", 0.8644, 0.374, 0.9882], ["O", 0.9287, 0.4676, 0.4908], ["O", 0.6602, 0.1607, 0.976], ["O", 0.3689, 0.8256, 0.7265], ["O", 0.0009, 0.94, 0.9237], ["O", 0.5737, 0.6259, 0.7988], ["La", 0.9904, 0.8367, 0.8612], ["Ta", 0.4947, 0.2504, 0.8678], ["O", 0.4339, 0.1049, 0.8472], ["Ta", 0.8425, 0.6004, 0.9016], ["O", 0.0394, 0.9861, 0.5084], ["O", 0.1192, 0.4302, 0.8944], ["Ta", 0.6409, 0.8665, 0.9182], ["O", 0.7397, 0.5316, 0.9454], ["O", 0.5843, 0.3993, 0.51], ["O", 0.7126, 0.5852, 0.8575], ["O", 0.9138, 0.448, 0.793], ["La", 0.2572, 0.1651, 0.8079], ["O", 0.6163, 0.7454, 0.7169], ["O", 0.2805, 0.3556, 0.7643], ["O", 0.8574, 0.6827, 0.7073], ["O", 0.41, 0.1412, 0.7501], ["O", 0.4051, 0.7226, 0.6436], ["Ta", 0.2157, 0.8125, 0.762], ["O", 0.3389, 0.3228, 0.8636], ["O", 0.7677, 0.9399, 0.7352], ["O", 0.4219, 0.028, 0.5689], ["La", 0.0862, 0.3459, 0.7422], ["O", 0.1057, 0.6454, 0.4751], ["O", 0.9207, 0.9079, 0.6778], ["O", 0.3508, 0.8623, 0.9734], ["O", 0.133, 0.5246, 0.8119], ["O", 0.9299, 0.0057, 0.8234], ["La", 0.5934, 0.0439, 0.7518], ["O", 0.0164, 0.2368, 0.9504], ["O", 0.8155, 0.7559, 0.8028], ["O", 0.551, 0.7579, 0.8755], ["Ta", 0.7454, 0.3487, 0.6988], ["O", 0.6467, 0.6031, 0.5807], ["O", 0.8889, 0.1419, 0.89], ["O", 0.7582, 0.1473, 0.7927], ["O", 0.5186, 0.0067, 0.6819], ["Ta", 0.3866, 0.8846, 0.5355], ["O", 0.057, 0.5447, 0.5689], ["O", 0.3829, 0.3444, 0.4713], ["La", 0.7085, 0.4101, 0.8186], ["O", 0.7514, 0.9426, 0.953], ["O", 0.1211, 0.7545, 0.6298], ["O", 0.4433, 0.9719, 0.4892], ["La", 0.0117, 0.3349, 0.6193], ["O", 0.5125, 0.7965, 0.5578], ["O", 0.145, 0.6299, 0.9836], ["O", 0.3407, 0.7253, 0.7967], ["O", 0.6684, 0.7115, 0.4906], ["Ta", 0.7712, 0.8156, 0.6955], ["La", 0.4581, 0.1956, 0.5205], ["La", 0.4541, 0.334, 0.7298], ["O", 0.6971, 0.8139, 0.6428], ["O", 0.856, 0.6859, 0.5458], ["La", 0.0929, 0.7748, 0.5431], ["O", 0.3619, 0.5981, 0.8776], ["O", 0.6531, 0.2175, 0.707], ["O", 0.5171, 0.3251, 0.8104], ["La", 0.2547, 0.6281, 0.6708], ["O", 0.6182, 0.1286, 0.467], ["O", 0.1945, 0.2835, 0.5934], ["Ta", 0.0585, 0.9008, 0.643], ["O", 0.4351, 0.3063, 0.5869], ["O", 0.6665, 0.1879, 0.8691], ["O", 0.0573, 0.8222, 0.7869], ["O", 0.7036, 0.9369, 0.8555], ["O", 0.2385, 0.8958, 0.565], ["O", 0.5609, 0.8465, 0.7935], ["O", 0.67, 0.1537, 0.5743], ["La", 0.8456, 0.0465, 0.5434], ["La", 0.3425, 0.5102, 0.8134], ["O", 0.1127, 0.1518, 0.7437], ["O", 0.8709, 0.4261, 0.8794], ["Ta", 0.6696, 0.7437, 0.8298], ["La", 0.5638, 0.6277, 0.6512], ["La", 0.2485, 0.2989, 0.9304], ["O", 0.5918, 0.392, 0.888], ["O", 0.8461, 0.4167, 0.5788], ["La", 0.9752, 0.0014, 0.7517], ["O", 0.9752, 0.6181, 0.8612], ["O", 0.1477, 0.8977, 0.7124], ["La", 0.6376, 0.3692, 0.5783], ["O", 0.3543, 0.2307, 0.6705], ["O", 0.1918, 0.8077, 0.8761], ["Ta", 0.0262, 0.4298, 0.8439], ["O", 0.1531, 0.1205, 0.8758], ["O", 0.0745, 0.2911, 0.8185], ["O", 0.5167, 0.9629, 0.914], ["O", 0.1597, 0.0309, 0.6403], ["Ta", 0.7881, 0.0785, 0.8451], ["O", 0.6917, 0.4376, 0.743], ["O", 0.2548, 0.1693, 0.5011], ["O", 0.4048, 0.472, 0.6509], ["Ta", 0.0528, 0.0913, 0.92], ["La", 0.5172, 0.5619, 0.9195], ["Ta", 0.4839, 0.7227, 0.7549], ["La", 0.5852, 0.9927, 0.6144], ["Ta", 0.9137, 0.5295, 0.5446], ["O", 0.1873, 0.0797, 0.9583], ["La", 0.1803, 0.6286, 0.9105], ["O", 0.1626, 0.6605, 0.7378], ["O", 0.4527, 0.2414, 0.933], ["O", 0.2596, 0.9522, 0.7942], ["Ta", 0.3185, 0.3397, 0.6298], ["O", 0.9894, 0.9218, 0.59], ["O", 0.1759, 0.4149, 0.6619], ["La", 0.1577, 0.0955, 0.5607], ["O", 0.4325, 0.5752, 0.7334], ["O", 0.9498, 0.6739, 0.9415], ["O", 0.323, 0.4811, 0.9551], ["O", 0.7816, 0.7594, 0.8903], ["La", 0.3745, 0.882, 0.8596], ["O", 0.6802, 0.4219, 0.6523], ["O", 0.7242, 0.8928, 0.5625], ["O", 0.5777, 0.7472, 0.9571], ["La", 0.317, 0.031, 0.6955], ["O", 0.9105, 0.3257, 0.6913], ["O", 0.9703, 0.1763, 0.5768], ["Ta", 0.681, 0.7371, 0.5479]]}, "structure_after_r2scan": {"lattice_angstrom": [[11.336, 0.0, 0.0], [0.0, 11.336, 0.0], [0.0, 0.0, 31.664]], "sites_fractional": [["Ga", 0.9897, 0.959, 0.4536], ["Ga", 0.2613, 0.2557, 0.4511], ["Ga", 0.0186, 0.5296, 0.4459], ["Ga", 0.2384, 0.7153, 0.4491], ["Ga", 0.5166, 0.0153, 0.4382], ["Ga", 0.7185, 0.2116, 0.4321], ["Ga", 0.5093, 0.44, 0.4604], ["Ga", 0.7621, 0.7748, 0.4464], ["As", 0.1262, 0.3758, 0.4072], ["As", 0.3692, 0.1278, 0.4002], ["As", 0.132, 0.8666, 0.4054], ["As", 0.3896, 0.606, 0.4109], ["As", 0.6271, 0.3762, 0.4], ["As", 0.8896, 0.1142, 0.406], ["As", 0.6254, 0.8723, 0.3993], ["As", 0.8737, 0.632, 0.403], ["Ga", 0.002, 0.2525, 0.3598], ["Ga", 0.2474, 0.9972, 0.3581], ["Ga", 0.002, 0.7521, 0.3582], ["Ga", 0.2558, 0.4994, 0.3611], ["Ga", 0.4963, 0.2493, 0.3565], ["Ga", 0.7533, 0.0003, 0.3575], ["Ga", 0.4926, 0.7414, 0.3599], ["Ga", 0.7549, 0.5052, 0.3574], ["As", 0.125, 0.125, 0.3133], ["As", 0.375, 0.375, 0.3133], ["As", 0.125, 0.625, 0.3133], ["As", 0.375, 0.875, 0.3133], ["As", 0.625, 0.125, 0.3133], ["As", 0.875, 0.375, 0.3133], ["As", 0.625, 0.625, 0.3133], ["As", 0.875, 0.875, 0.3133], ["Ga", 0.0, 0.0, 0.2685], ["Ga", 0.25, 0.25, 0.2685], ["Ga", 0.0, 0.5, 0.2685], ["Ga", 0.25, 0.75, 0.2685], ["Ga", 0.5, 0.0, 0.2685], ["Ga", 0.75, 0.25, 0.2685], ["Ga", 0.5, 0.5, 0.2685], ["Ga", 0.75, 0.75, 0.2685], ["As", 0.125, 0.375, 0.2238], ["As", 0.375, 0.125, 0.2238], ["As", 0.125, 0.875, 0.2238], ["As", 0.375, 0.625, 0.2238], ["As", 0.625, 0.375, 0.2238], ["As", 0.875, 0.125, 0.2238], ["As", 0.625, 0.875, 0.2238], ["As", 0.875, 0.625, 0.2238], ["Ga", 0.0, 0.25, 0.179], ["Ga", 0.25, 0.0, 0.179], ["Ga", 0.0, 0.75, 0.179], ["Ga", 0.25, 0.5, 0.179], ["Ga", 0.5, 0.25, 0.179], ["Ga", 0.75, 0.0, 0.179], ["Ga", 0.5, 0.75, 0.179], ["Ga", 0.75, 0.5, 0.179], ["As", 0.125, 0.125, 0.1343], ["As", 0.375, 0.375, 0.1343], ["As", 0.125, 0.625, 0.1343], ["As", 0.375, 0.875, 0.1343], ["As", 0.625, 0.125, 0.1343], ["As", 0.875, 0.375, 0.1343], ["As", 0.625, 0.625, 0.1343], ["As", 0.875, 0.875, 0.1343], ["Ga", 0.001, 0.9969, 0.0887], ["Ga", 0.2535, 0.2477, 0.0882], ["Ga", 0.9997, 0.5009, 0.0901], ["Ga", 0.2436, 0.7558, 0.0881], ["Ga", 0.4947, 0.0073, 0.0904], ["Ga", 0.743, 0.2544, 0.0869], ["Ga", 0.5009, 0.5003, 0.0892], ["Ga", 0.7435, 0.7576, 0.0896], ["As", 0.1333, 0.3806, 0.045], ["As", 0.3732, 0.1207, 0.0398], ["As", 0.1114, 0.87, 0.0402], ["As", 0.3878, 0.6407, 0.0478], ["As", 0.6063, 0.374, 0.0391], ["As", 0.8769, 0.1248, 0.0459], ["As", 0.6199, 0.8899, 0.0463], ["As", 0.8694, 0.6282, 0.047], ["Ga", 0.9817, 0.2755, 0.0065], ["Ga", 0.2543, 0.9788, 0.9969], ["Ga", 0.0085, 0.7092, 0.9971], ["Ga", 0.2552, 0.5266, 0.0067], ["Ga", 0.5108, 0.2149, 0.988], ["Ga", 0.7288, 0.0286, 0.0017], ["Ga", 0.4732, 0.7954, 0.0011], ["Ga", 0.7619, 0.4907, 0.0047], ["La", 0.775, 0.2858, 0.9275], ["La", 0.9677, 0.6361, 0.7684], ["O", 0.857, 0.8815, 0.4727], ["O", 0.2963, 0.7707, 0.5], ["O", 0.8613, 0.3714, 0.9895], ["O", 0.9289, 0.4631, 0.489], ["O", 0.6594, 0.1602, 0.977], ["O", 0.3774, 0.8306, 0.7286], ["O", 0.003, 0.937, 0.9237], ["O", 0.5776, 0.6231, 0.7987], ["La", 0.99, 0.8347, 0.8602], ["Ta", 0.4951, 0.2455, 0.8686], ["O", 0.4315, 0.1004, 0.8489], ["Ta", 0.8426, 0.5975, 0.9023], ["O", 0.0375, 0.9958, 0.5073], ["O", 0.1206, 0.4278, 0.8922], ["Ta", 0.6403, 0.8644, 0.9193], ["O", 0.7398, 0.5286, 0.9461], ["O", 0.5859, 0.3943, 0.5092], ["O", 0.7068, 0.5838, 0.8606], ["O", 0.9081, 0.449, 0.7928], ["La", 0.257, 0.162, 0.8087], ["O", 0.6211, 0.7474, 0.7166], ["O", 0.2851, 0.3514, 0.7654], ["O", 0.8601, 0.6756, 0.7055], ["O", 0.416, 0.1342, 0.7512], ["O", 0.4083, 0.7279, 0.6444], ["Ta", 0.221, 0.8101, 0.7616], ["O", 0.3395, 0.3192, 0.8635], ["O", 0.7766, 0.9355, 0.7335], ["O", 0.4193, 0.027, 0.5671], ["La", 0.0929, 0.3444, 0.7406], ["O", 0.1057, 0.6442, 0.474], ["O", 0.9281, 0.9015, 0.6762], ["O", 0.3483, 0.8634, 0.975], ["O", 0.1282, 0.5198, 0.8087], ["O", 0.927, 0.0025, 0.822], ["La", 0.5969, 0.0314, 0.7487], ["O", 0.0111, 0.235, 0.9507], ["O", 0.8181, 0.7477, 0.8041], ["O", 0.5513, 0.7567, 0.8763], ["Ta", 0.7463, 0.3447, 0.6978], ["O", 0.6507, 0.6034, 0.5794], ["O", 0.8883, 0.139, 0.8894], ["O", 0.7474, 0.1413, 0.7931], ["O", 0.5178, 0.0063, 0.679], ["Ta", 0.3881, 0.882, 0.5339], ["O", 0.0567, 0.5426, 0.5666], ["O", 0.3829, 0.3475, 0.4707], ["La", 0.705, 0.4153, 0.8184], ["O", 0.7512, 0.9396, 0.9543], ["O", 0.1262, 0.7496, 0.6281], ["O", 0.4422, 0.9697, 0.4873], ["La", 0.0158, 0.3395, 0.6186], ["O", 0.5174, 0.7997, 0.5571], ["O", 0.1467, 0.6323, 0.9855], ["O", 0.3433, 0.7219, 0.7961], ["O", 0.6698, 0.7102, 0.4897], ["Ta", 0.778, 0.8112, 0.6935], ["La", 0.4612, 0.1925, 0.5194], ["La", 0.4633, 0.3259, 0.7331], ["O", 0.7011, 0.8119, 0.6416], ["O", 0.8596, 0.6852, 0.5437], ["La", 0.0937, 0.7684, 0.5435], ["O", 0.3598, 0.5962, 0.8781], ["O", 0.6621, 0.2081, 0.7042], ["O", 0.5191, 0.3208, 0.8114], ["La", 0.2586, 0.6264, 0.6698], ["O", 0.6171, 0.128, 0.4648], ["O", 0.1982, 0.2847, 0.5934], ["Ta", 0.0668, 0.897, 0.642], ["O", 0.439, 0.2961, 0.5872], ["O", 0.6641, 0.1798, 0.8712], ["O", 0.0603, 0.8188, 0.7858], ["O", 0.7037, 0.9313, 0.8566], ["O", 0.2392, 0.8924, 0.5629], ["O", 0.5658, 0.8435, 0.7939], ["O", 0.6705, 0.1537, 0.5718], ["La", 0.8499, 0.0494, 0.5437], ["La", 0.3359, 0.5093, 0.8138], ["O", 0.1185, 0.1493, 0.7426], ["O", 0.8698, 0.4237, 0.879], ["Ta", 0.6713, 0.7429, 0.8307], ["La", 0.5659, 0.6295, 0.6505], ["La", 0.2472, 0.2959, 0.9297], ["O", 0.5934, 0.3865, 0.8893], ["O", 0.8469, 0.4146, 0.5775], ["La", 0.9812, 0.9972, 0.7507], ["O", 0.9767, 0.6151, 0.862], ["O", 0.1545, 0.8932, 0.7109], ["La", 0.638, 0.3675, 0.5785], ["O", 0.3608, 0.2364, 0.6722], ["O", 0.1915, 0.8025, 0.8763], ["Ta", 0.0224, 0.4268, 0.8426], ["O", 0.1523, 0.1203, 0.8765], ["O", 0.0707, 0.2882, 0.8173], ["O", 0.5164, 0.9606, 0.9164], ["O", 0.167, 0.0285, 0.6393], ["Ta", 0.7847, 0.0746, 0.8449], ["O", 0.6829, 0.4267, 0.7424], ["O", 0.2563, 0.1722, 0.5008], ["O", 0.4043, 0.4806, 0.6429], ["Ta", 0.0492, 0.0901, 0.9198], ["La", 0.5198, 0.5609, 0.9185], ["Ta", 0.4896, 0.7193, 0.7544], ["La", 0.5839, 0.9904, 0.6121], ["Ta", 0.9129, 0.5268, 0.5425], ["O", 0.1826, 0.0833, 0.9598], ["La", 0.1774, 0.6249, 0.9118], ["O", 0.1685, 0.6581, 0.7373], ["O", 0.4513, 0.2364, 0.933], ["O", 0.2566, 0.9487, 0.7957], ["Ta", 0.3233, 0.3394, 0.6293], ["O", 0.9975, 0.9196, 0.589], ["O", 0.1789, 0.414, 0.6631], ["La", 0.1609, 0.0944, 0.5606], ["O", 0.4373, 0.5754, 0.7304], ["O", 0.9498, 0.6665, 0.943], ["O", 0.3206, 0.4777, 0.9561], ["O", 0.7841, 0.7571, 0.8914], ["La", 0.3734, 0.8777, 0.8599], ["O", 0.6773, 0.4201, 0.6522], ["O", 0.7313, 0.892, 0.5621], ["O", 0.5767, 0.7446, 0.9582], ["La", 0.3185, 0.033, 0.6951], ["O", 0.9133, 0.3288, 0.6908], ["O", 0.9747, 0.1755, 0.5789], ["Ta", 0.6851, 0.7375, 0.547]]}, "definitions": "The barrier for holes is the channel's valence edge less the insulator's, and that for electrons is the insulator's conduction edge less the channel's. By our own rule, the glass's valence edge passes over one filled level for every 20 anions, which in oxides usually puts it 0.2 to 0.7 eV under the highest, and with nitrogen can put it further. Its conduction edge passes over up to as many empty levels that are spread over fewer than ten atoms.", "run_times": ["r²SCAN and HSE06 on the channel's crystal in our DFT code (8 atoms): 46 s on 16 vCPUs (Intel Xeon).", "melt, quench and vibrations of the glass with PET-MAD, 6 runs (93 atoms): 707 to 1,874 s each on 4 vCPUs (AMD EPYC, Intel Xeon).", "r²SCAN relaxation of the glass in our DFT code, 6 runs (93 atoms): 169 to 746 s each on 16 vCPUs (AMD EPYC, Intel Xeon).", "levels of the glass in our DFT code, once with HSE06 and twice with dielectric-dependent PBE0, 6 runs (93 atoms): 213 to 417 s each on 16 vCPUs (AMD EPYC, Intel Xeon).", "melt and quench of the insulator on the channel with PET-MAD, 10 runs (216 atoms): 436 to 1,145 s each on 16 vCPUs (AMD EPYC, Intel Xeon).", "r²SCAN relaxation of the stack in our DFT code, 10 runs (216 atoms): 222 to 1,142 s each on 16 vCPUs (AMD EPYC, Intel Xeon)."]}